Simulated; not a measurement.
{"formula": "Co2ZrGe", "space_group": "Fm-3m", "property": "plasma frequency and Fermi velocity", "method": {"name": "r²SCAN", "program": "The DFT code and BoltzTraP2 26.3.1", "known_error": "In our tests on 28 metals, its plasma frequencies missed the measured ones by 13% in the median and were mostly too high, most of all in the magnets Fe and FeSn, at 1.7 and 2.6 times the measured."}, "notes": ["BoltzTraP2 interpolated the bands from 120 irreducible k-points. The sums over the Fermi surface are at 300 K, without spin–orbit coupling. The plasma frequency is Drude's, unscreened. All electrons are taken to have one mean free path λ, which isn't calculated. Correlations that make electrons heavier are left out.", "These are the figures of the magnetic order that is given, and can change much with that order.", "The remaining notes are on the crystal's structure and ground state.", "r²SCAN puts the magnetic metals Cr, Fe and Co too low in energy beside many of their compounds, so one that has been made can seem unstable, most of all where that element is among its competing phases.", "r²SCAN can give a metal moments that are too large, or that the real one lacks, and can choose the wrong order."], "values": {"plasma_frequency_eV": 3.2, "rms_fermi_velocity_1e5_m_per_s": 5.55, "resistivity_times_mean_free_path_1e-16_ohm_m2": 27.1, "spin_polarisation_of_current_percent": 100}, "structure": {"cell": {"a": 6.036}, "sites": [["Co", "8c", 0.25, 0.25, 0.25], ["Zr", "4a", 0, 0, 0], ["Ge", "4b", 0.5, 0.5, 0.5]], "relaxed_in": "r²SCAN", "starting_structure": "a calculated one from the Alexandria database"}, "ground_state": {"method": "r²SCAN", "program": "dft", "energy_above_hull_meV_per_atom": 87, "magnetic_order": "ferromagnetic"}, "notes_on_the_results": {"notes": ["The mean plasma frequency is 3.20 eV for the majority spin and 0.00 eV for the minority spin, which add in squares. In these sums the two spins have 0.18 and 0.00 states per eV and atom. With one relaxation time, the current's spin polarisation is 100%, in favour of the majority spin."]}, "run_times": {"this_property": ["r²SCAN single point with band energies, 3 runs (4 atoms, 16×16×16 k-mesh, spin-polarised): from 13 s (bands at 56 k-points) to 21 s (bands at 320 k-points) on 4 vCPUs, summing to 49 s.", "BoltzTraP2, band interpolation and Boltzmann transport, 2 runs (4 atoms, 6 bands): 7 s (56 irreducible k-points) and 10 s (120 irreducible k-points) on 4 vCPUs (AMD EPYC).", "Together these used 4.4 vCPU-minutes."]}}